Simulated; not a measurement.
{"formula": "Ag3MnSc3S8", "space_group": "R-3m", "property": "lattice thermal conductivity", "of": {"temperature_K": 300}, "method": {"name": "harmonic phonons by finite displacements in r²SCAN", "program": "Our DFT code for the forces and phonopy 4.13 for the interpolation, with our own scripts for the force constants and sums", "known_error": "In our tests of r²SCAN, 11 of 136 crystals with a measured structure had an imaginary mode, and in 7 crystals whose lowest mode was at 20i to 73i cm⁻¹, VASP's lay within 9 cm⁻¹ of it."}, "notes": ["The remaining notes are on the crystal's structure and ground state.", "r²SCAN can choose the wrong magnetic order, or give one to a crystal that really has none."], "caution": "Some of these results are doubtful; see the notes after them.", "values": {"conductivity_W_per_m_K": null}, "structure": {"cell": {"a": 7.359, "c": 19.335}, "sites": [["Ag", "9d", 0.5, 0, 0.5], ["Mn", "3a", 0, 0, 0], ["Sc", "9e", 0.5, 0, 0], ["S", "6c", 0, 0, 0.2596], ["S", "18h", 0.1547, 0.8453, 0.071]], "relaxed_in": "r²SCAN", "starting_structure": "a calculated one from the Alexandria database"}, "ground_state": {"method": "r²SCAN", "program": "our DFT code", "energy_above_hull_meV_per_atom": 54, "magnetic_order": "antiferromagnetic"}, "notes_on_the_results": {"notes": ["No conductivity was calculated, since the Boltzmann equation needs every phonon to be real.", "There are imaginary modes at 4 of the 4 wavevectors that were calculated. The lowest calculated mode is 22i cm⁻¹ at Γ. It has 98% of its kinetic energy on Ag, and moves the atoms mostly perpendicular to c. Ag moves furthest. So the crystal would probably distort at 0 K, unless zero-point motion prevents it. Heat can make such a structure stable, which harmonic phonons can't show.", "The remaining notes are on the crystal's structure and ground state.", "Without a U, the gap in r²SCAN of a compound with moments on an open d shell can be several times too narrow."]}, "run_times": {"this_property": ["Our DFT code, r²SCAN single point, 50 runs (spin-polarised): from 21 s (30 atoms, 108 k-points) to 13 min (60 atoms, 54 k-points) on 16 vCPUs, summing to 4.8 h.", "Our DFT code, PBEsol+U single point, 6 runs (30 atoms, 25 k-points, spin-polarised): 20 s to 2.3 min each on 4 vCPUs (Intel Xeon), summing to 6.7 min.", "Our DFT code, PBEsol+U single point (30 atoms, 196 k-points, spin-polarised): 55 s on 16 vCPUs (Intel Xeon).", "Our DFT code, PBEsol+U search for the lowest filling of the orbitals (30 atoms, 4 k-points, spin-polarised, light settings): 67 s on 4 vCPUs (Intel Xeon).", "Our DFT code, PBEsol+U relaxation (30 atoms, 64 k-points, spin-polarised, 6 steps): 67 s on 16 vCPUs (Intel Xeon).", "Our DFT code, PBEsol+U single point with band energies (30 atoms, 196 k-points, bands at 48 k-points, spin-polarised): 77 s on 16 vCPUs (Intel Xeon).", "phonopy, phonon spectrum and thermal properties from given force constants (15 atoms): 2 s on 4 vCPUs (Intel Xeon).", "phonopy, phonon density of states from given force constants (15 atoms): 2 s on 4 vCPUs (Intel Xeon).", "Together these used 78 vCPU-hours."]}}